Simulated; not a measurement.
{"formula": "Nb5Pd4Au", "space_group": "P4/mmm", "property": "plasma frequency and Fermi velocity", "method": {"name": "r²SCAN", "program": "The DFT code and BoltzTraP2 26.3.1", "known_error": "In our tests on 28 metals, its plasma frequencies missed the measured ones by 13% in the median and were mostly too high, most of all in the magnets Fe and FeSn, at 1.7 and 2.6 times the measured."}, "notes": ["BoltzTraP2 interpolated the bands from 2091 irreducible k-points. The sums over the Fermi surface are at 300 K, without spin–orbit coupling. The plasma frequency is Drude's, unscreened. All electrons are taken to have one mean free path λ, which isn't calculated. Correlations that make electrons heavier are left out."], "values": {"plasma_frequency_eV": 5.82, "rms_fermi_velocity_1e5_m_per_s": 5.59, "resistivity_times_mean_free_path_1e-16_ohm_m2": 8.81, "lowest_plasma_frequency_eV": 4.95, "highest_plasma_frequency_eV": 6.21, "resistivity_times_mean_free_path_along_best_axis_1e-16_ohm_m2": 7.64, "resistivity_times_mean_free_path_along_worst_axis_1e-16_ohm_m2": 12.7}, "structure": {"cell": {"a": 2.805, "c": 20.752}, "sites": [["Nb", "1a", 0, 0, 0], ["Nb", "2g", 0, 0, 0.1978], ["Nb", "2g", 0, 0, 0.395], ["Pd", "2h", 0.5, 0.5, 0.099], ["Pd", "2h", 0.5, 0.5, 0.2969], ["Au", "1d", 0.5, 0.5, 0.5]], "relaxed_in": "r²SCAN", "starting_structure": "a calculated one from the Alexandria database"}, "ground_state": {"method": "r²SCAN", "program": "dft", "energy_above_hull_meV_per_atom": 49, "magnetic_order": "none"}, "notes_on_the_results": {"notes": ["The plasma frequency is 6.21 eV in the ab plane and 4.95 along c, with a root mean square of 5.82. On their own k-mesh, these sums have 0.68 states per eV and atom at the Fermi level.", "The resistivity times λ is 7.64 × 10⁻¹⁶ Ω m² in the ab plane and 12.7 along c, with a harmonic mean of 8.81."]}, "run_times": {"this_property": ["r²SCAN single point with band energies (10 atoms, 288 k-points, bands at 77 k-points): 24 s on 4 vCPUs (AMD EPYC).", "r²SCAN single point with band energies, 10 runs (10 atoms, 288 k-points): from 9 s (bands at 155 k-points) to 21 s (bands at 697 k-points) on 16 vCPUs (AMD EPYC), summing to 2.8 min.", "BoltzTraP2, band interpolation and Boltzmann transport, 5 runs (10 atoms, 12 bands): from 11 s (77 irreducible k-points) to 47 s (2,091 irreducible k-points) on 4 vCPUs (AMD EPYC), summing to 1.8 min.", "Together these used 54 vCPU-minutes."]}}